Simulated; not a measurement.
{"formula": "Ba3Bi2FeO9", "space_group": "P-3m1", "property": "magnetic ground state among collinear orders", "method": {"name": "r²SCAN+U (U = 2.5 eV on Fe)", "program": "dft", "known_error": "On oxides and halides with a U in our tests, it told rightly whether a magnet has a net moment or is an antiferromagnet in 158 of 184, missed measured ordered moments by 0.3 μB on average, and gave an order to 10 of 11 that really have none. Its competing phases and elements may have used one too. Put on one zero, their energies agreed within 0.13 meV per atom in nine of ten, but about one magnetic run in fifty ended in another state."}, "notes": ["The moments are spins alone, and a site's is that within a sphere whose radius is about 0.4 of its atom's shortest bond.", "A label such as O2 counts that element's sites, in the structure's order.", "The values with spin–orbit coupling rest on a further run, with no atom moved and the spins started along c. All the others leave it out."], "caution": "Some of these results are doubtful; see the notes after them.", "values": {"magnetic_order": "antiferromagnetic", "kind_of_order_is_decided_in_this_method": true, "net_moment_μB_per_formula_unit": 0.0, "site_moments_μB": {"Fe": [3.91, -3.91], "O2": [0.04, -0.04]}, "with_spin_orbit": {"sizes_of_spin_moments_μB": {"Fe": 3.9}}, "without_it_on_the_same_k_points": {"sizes_of_spin_moments_μB": {"Fe": 3.91}}, "list_of_orders": [{"order": "the ground state's order (spins opposed in 2/3 of the Fe–Fe pairs at 5.95 Å and none at 7.31 Å)", "energy_meV_per_magnetic_atom": -27}, {"order": "parallel spins", "energy_meV_per_magnetic_atom": 0}, {"order": "spins opposed in 2/3 of the Fe–Fe pairs at 5.95 Å and all at 7.31 Å", "energy_meV_per_magnetic_atom": 0.0}, {"order": "spins opposed in none of the Fe–Fe pairs at 5.95 Å and all at 7.31 Å", "energy_meV_per_magnetic_atom": 34}]}, "structure": {"cell": {"a": 5.947, "c": 7.312}, "sites": [["Ba", "1a", 0, 0, 0], ["Ba", "2d", "1/3", "2/3", 0.3386], ["Bi", "2d", "1/3", "2/3", 0.8208], ["Fe", "1b", 0, 0, 0.5], ["O", "3e", 0.5, 0, 0], ["O", "6i", 0.1606, 0.8394, 0.6595]], "relaxed_in": "r²SCAN+U (U = 2.5 eV on Fe)", "starting_structure": "a calculated one from the Alexandria database"}, "ground_state": {"method": "r²SCAN+U", "program": "dft", "energy_above_hull_meV_per_atom": 12}, "notes_on_the_results": {"notes": ["By their coarse meshes of k-points, the list's energies can be several meV off.", "Spins are opposed in 2/3 of the Fe–Fe pairs at 5.95 Å and in none at 7.31 Å. The spins form alternating (100) layers, 5.1 Å apart.", "This is the lowest state found from five collinear starts. The list's distances and energies, per Fe, are from rougher runs with fewer k-points, on the structure relaxed from parallel spins. With the two compared states relaxed and with the full k-points, this state lies 21 meV per Fe below parallel spins. The list leaves out the state without moments, which lies at +3436.", "By our own fit to the orders' energies, the Fe–Fe pairs at 5.95 Å favour opposed spins, yet this order has 1/3 of them parallel. So a non-collinear order, which this search leaves out, may be lower.", "In its magnetic order, a distortion shifts atoms by up to 0.01 Å, which is averaged out in the structure that is given.", "The electrons with a U may settle in several states, and this is the lowest that a search found in this cell.", "The crystal comes out as a metal with its U, which suits insulators: a U favours moments, and an order of charges or orbitals that would open a gap can be missed."]}}